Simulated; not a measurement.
{"formula": "AgInTe1.8S0.2", "space_group": "I-42d", "property": "random alloy", "of": {"alloy": "AgIn(Te1-xSx)2", "x": 0.1}, "method": {"name": "r²SCAN+rVV10 on a special quasirandom cell of 80 atoms, at 0 K and without the entropy of mixing; the gap is HSE06's without spin–orbit coupling, self-consistent on one k-point, plus what a dense mesh adds in the end members, and with degenerate band edges averaged", "program": "The DFT code, and icet 4.0 for the arrangement", "known_error": "In our tests on 14 alloys of tetrahedral semiconductors, the gap (with spin–orbit coupling, where that was calculated) was on average 0.2 eV narrower than the measured one (mostly at low temperature); and six alloys' interaction parameters lay on average 0.03 eV from those fitted to phase diagrams, usually above."}, "notes": ["The cell holds only 4 S atoms, so it is a rough stand-in for a random alloy, above all for the bowing.", "The distances are means over each shared site's 4 nearest atoms.", "The formation energy is relative to fcc Ag, fcc In, orthorhombic S₈ and trigonal Te."], "values": {"band_gap_eV": 0.98, "band_gap_with_spin_orbit_eV": 0.82, "gap_type": "direct", "valence_top_at": "Γ", "conduction_bottom_at": "Γ", "bowing_at_this_x_eV": 0.71, "bowing_with_spin_orbit_eV": 0.64, "end_members_gaps_in_this_structure_eV": {"AgInTe2": 0.99, "AgInS2": 1.48}, "mixing_energy_meV_per_atom": 7.9, "interaction_parameter_eV_per_shared_site": 0.175, "formation_energy_eV_per_atom": -0.34, "density_g_per_cm3": 5.89, "volume_Å3_per_atom": 32.36, "volume_above_vegards_law_percent": -0.2, "mean_nearest_neighbour_distances_Å": {"Ag–Te": 2.78, "Ag–S": 2.54, "In–Te": 2.8, "In–S": 2.53}}, "structure": {"cell": {"a": 6.412, "c": 12.593}, "sites": [["Ag", "4a", 0, 0, 0], ["In", "4b", 0, 0, 0.5], [{"Te": 0.9, "S": 0.1}, "8d", 0.2468, 0.25, 0.125]], "relaxed_in": "r²SCAN+rVV10", "starting_structure": "one between the relaxed AgInTe2 and AgInS2, both begun in the structure of AgInTe2, which is a measured one from the Crystallography Open Database"}, "ground_state": {"method": "r²SCAN+rVV10", "program": "dft", "energy_above_hull_meV_per_atom": 11}, "notes_on_the_results": {"notes": ["The gap with spin–orbit coupling is HSE06's, less the 0.16 eV that the coupling takes from r²SCAN+rVV10's gap in this cell.", "Among measured and predicted phases the hull is of AgInTe2 (I-42d), AgIn5S8 (F-43m) and Ag2Te (P2_1/c), and lies 3 meV per atom below the end members in this structure, from which the mixing energy is taken.", "The structure is the supercell's average, in AgInTe2's symmetry, and the atoms lie up to 0.49 Å from its sites. A learned potential took the relaxation's first steps, and DFT finished it."]}, "run_times": {"this_property": ["r²SCAN+rVV10 single point, 4 runs (8 atoms): from 6 s (32 k-points, spin-polarised) to 13 s (128 k-points) on 4 vCPUs, summing to 37 s.", "r²SCAN+rVV10 relaxation (8 atoms, 75 k-points, 4 steps): 10 s on 4 vCPUs (AMD EPYC 9R45).", "r²SCAN+rVV10 single point with band energies, 2 runs (8 atoms, 5×5×5 k-mesh): 11 s (bands at 3 k-points) and 65 s (bands at 61 k-points) on 4 vCPUs.", "r²SCAN+rVV10+SOC single point with band energies, 2 runs (8 atoms, 75 k-points): 10 s (bands at 9 k-points) and 49 s (with a search for the band edges over many further k-points) on 16 vCPUs.", "The learned potential PET-MAD, first guess at the structure, which DFT may not use (8 atoms): 15 s on 4 vCPUs (AMD EPYC).", "r²SCAN+rVV10 single point, 5 runs (8 atoms): from 9 s (200 k-points) to 16 s (80 k-points) on 4 vCPUs (AMD EPYC), summing to 62 s.", "r²SCAN+rVV10 relaxation (8 atoms, 5×5×5 k-mesh, 5 steps): 13 s on 4 vCPUs (AMD EPYC).", "r²SCAN+rVV10 relaxation (80 atoms, 2×2×2 k-mesh, 5 steps): 2.1 min on 16 vCPUs (AMD EPYC).", "r²SCAN+rVV10 single point with band energies, 4 runs (8 atoms): from 7 s (10 k-points, bands at 1 k-point) to 18 s (147 k-points, bands at 70 k-points) on 4 vCPUs (AMD EPYC), summing to 41 s.", "r²SCAN+rVV10 single point with band energies (80 atoms, 1 k-point, bands at 1 k-point): 28 s on 16 vCPUs (AMD EPYC).", "The learned potential PET-MAD, relaxations of the shaken end members, with the choice of their supercell (80 atoms): 52 s on 4 vCPUs (AMD EPYC).", "HSE06 single point with band energies, 4 runs (8 atoms, bands at 1 k-point): from 12 s to 19 s (both of those: 75 k-points) on 16 vCPUs (AMD EPYC), summing to 59 s.", "icet and the learned potential PET-MAD, search for a special quasirandom structure, and its relaxation to start DFT from (80 atoms): 62 s on 4 vCPUs (AMD EPYC).", "r²SCAN+rVV10+SOC single point with band energies, 2 runs (8 atoms, 10 k-points, bands at 1 k-point): 11 to 20 s each on 4 vCPUs (AMD EPYC).", "r²SCAN+rVV10+SOC single point with band energies (80 atoms, 1 k-point, bands at 1 k-point): 1.9 min on 16 vCPUs (AMD EPYC).", "HSE06 single point with unfolded bands (80 atoms, 1 k-point, bands at 1 k-point): 19 min on 32 vCPUs (AMD EPYC).", "Together these used 13 vCPU-hours.", "Of these, the runs added for a random alloy's supercell (methods run: r²SCAN+rVV10, a learned potential, HSE06, r²SCAN+rVV10+SOC) used 12 vCPU-hours.", "A calculation may also rest on runs that weren't added for it.", "Its runs, timed or not, include those on its pure end members."]}}